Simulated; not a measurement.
{"formula": "BaPd2", "space_group": "Fd-3m", "property": "surface energy and work function", "of": {"face": "(1 1 1)", "termination": "half a plane of Pd, with Ba at 0.58 Å beneath it as cut"}, "method": {"name": "r²SCAN on a slab", "program": "dft", "known_error": "In our r²SCAN tests, work functions were 0.2 eV too low on average and up to 0.7 (37 faces of 16 crystals), and five elements' mean surface energies within 21% of measurement; compounds' are untested."}, "notes": ["Those differ slightly, which adds to the error of any difference between the runs, and can by itself fail a check.", "The surface stress is rough: in our test on one face of a metal, it went from 0.8 to 1.9 N/m with the mesh and the thickness.", "The cut leaves half of one plane on each side, and a face that ends in a whole plane can have very different values.", "The cut breaks 32.4 Ba–Pd (3.32 Å), 10.8 Ba–Ba (3.47 Å) and 10.8 Pd–Pd (2.83 Å) bonds per nm², for the two new faces together.", "The slab is bare and stoichiometric. A learned potential (PET-OMat) chose its cut and starting positions, from which r²SCAN relaxed it. A reconstruction may have been missed, and no other thickness was tried."], "structure": {"origin_choice": 2, "cell": {"a": 8.013}, "sites": [["Ba", "8a", 0.125, 0.125, 0.125], ["Pd", "16d", 0.5, 0.5, 0.5]], "relaxed_in": "r²SCAN", "starting_structure": "a calculated one from the Materials Project", "slab": {"atoms": 36, "thickness_A": 13.9, "surface_cell": {"a": 5.67, "b": 9.81, "gamma": 90.0}}}, "values": {"surface_energy_J_per_m2": 0.83, "work_function_eV": 2.17, "tensile_surface_stress_averaged_over_directions_N_per_m": 2.0, "outer_atoms_move_out_from_slab_middle_A": {"Pd": -0.21}}, "ground_state": {"method": "r²SCAN", "program": "dft", "energy_above_hull_meV_per_atom": 0, "magnetic_order": "none"}, "notes_on_the_results": {"notes": ["Another cut of this face gives 0.85 J/m², as the mean of its two sides."]}, "run_times": {"this_property": ["The learned potential PET-OMat, first guess at the structure, which DFT may not use (6 atoms): 9 s on 4 vCPUs (AMD EPYC).", "The learned potential PET-OMat, screening and relaxations of candidate slabs, 3 runs (at most 112 atoms): from 36 s (1 face) to 1.9 min (7 faces) on 16 vCPUs, summing to 3.4 min.", "r²SCAN relaxation in a fixed cell (18 atoms, 49 k-points, cell with vacuum, 4 steps): 74 s on 16 vCPUs (AMD EPYC).", "r²SCAN single point (18 atoms, 100 k-points, cell with vacuum): 40 s on 16 vCPUs (AMD EPYC).", "r²SCAN single point, 3 runs (6 atoms): from 61 s (1,500 k-points) to 1.8 min (1,610 k-points) on 4 vCPUs (AMD EPYC), summing to 4.0 min.", "r²SCAN single point, 9 runs: from 25 s (12 atoms, 833 k-points) to 92 s (48 atoms, 50 k-points, cell with vacuum) on 16 vCPUs (AMD EPYC), summing to 9.1 min.", "r²SCAN relaxation in a fixed cell, 6 runs (cell with vacuum): from 45 s (24 atoms, 49 k-points, 4 steps) to 1.7 min (48 atoms, 28 k-points, 4 steps) on 16 vCPUs (AMD EPYC), summing to 6.5 min.", "Together these used 5.9 vCPU-hours.", "These runs were for 7 cuts of its faces together."]}}